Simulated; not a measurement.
{"formula": "Ti2Pd2In", "space_group": "P4/mbm", "property": "orbital make-up of the electronic states", "method": {"name": "r²SCAN, with Löwdin's projections of the states", "program": "our DFT code", "known_error": "In our tests on 61 crystals, our DFT code and VASP agreed within 0.05 eV on a centre and 1 point on a share nine times in ten, but another choice of orbitals often changes a share by 10 to 60% of itself, and typically moves a centre by 0.1 eV, or by 0.3 for an early metal's d and 0.7 for a metal's p."}, "notes": ["Our DFT code projects the states on free atoms' orbitals, made orthogonal by Löwdin's method, and our own script averages over energy, so counts and shares are approximate.", "A shell's centre is the mean energy of the middle 80% of its filled states, over all its element's atoms, and its marks are the means around their 10% and 90% points. Its count includes its share of the bonds, so a formally empty shell has one too.", "Energies are from the Fermi level, and states are counted down to −12 eV, or −17 for Ti 3d, In 5s and In 5p. A shell may have gaps between its marks, so its centre is a mean and needn't be a level. Weight in a distant band can pull a mark far out, and the centre too.", "Densities of states are of both spins, and are converged to about 5%, except beside narrow peaks and in dips. Those at the Fermi level are averaged over about 0.1 eV, so beside a steep edge they take in its tail.", "The rest of the states lies in shells that aren't named, such as most elements' outer s, or in no orbital, as between the atoms. Most metals' empty p shells aren't projected on, so their neighbours' counts and shares take in part of that weight.", "These states are calculated without spin–orbit coupling, which would split In 5p."], "caution": "The crystal's structure or ground state is in some doubt; see the notes after the results.", "values": {"filled_shells": {"Ti 3d": {"electrons_per_atom": 2.8, "centre_eV": -2.05, "lower_mark_eV": -5.0, "upper_mark_eV": -0.3}, "Pd 4d": {"electrons_per_atom": 9.2, "centre_eV": -4.08, "lower_mark_eV": -5.2, "upper_mark_eV": -2.6}, "In 5s": {"electrons_per_atom": 1.2, "centre_eV": -6.12, "lower_mark_eV": -8.3, "upper_mark_eV": -2.0}, "In 5p": {"electrons_per_atom": 2.5, "centre_eV": -3.03, "lower_mark_eV": -6.2, "upper_mark_eV": -0.7}}, "states_at_the_fermi_level_per_eV_per_atom": 0.75, "mean_states_per_eV_per_atom_in_ranges_from_the_fermi_level": {"−1.5 to 0 eV": 0.67, "−0.3 to 0 eV": 0.62, "0 to 0.3 eV": 0.77, "0 to 1.5 eV": 1.35}, "shares_at_the_fermi_level_percent": {"Ti 3d": 67, "Pd 4d": 12, "In 5p": 9, "In 5s": 1, "the rest": 12}, "states_at_the_fermi_level_per_eV_per_atom_of_its_element": {"Ti 3d": 1.26, "Pd 4d": 0.22, "In 5s": 0.025, "In 5p": 0.33}}, "structure": {"cell": {"a": 7.343, "c": 3.141}, "sites": [["Ti", "4g", 0.1673, 0.6673, 0], ["Pd", "4h", 0.3701, 0.8701, 0.5], ["In", "2b", 0, 0, 0.5]], "relaxed_in": "r²SCAN", "starting_structure": "a calculated one from the Alexandria database"}, "ground_state": {"method": "r²SCAN", "program": "our DFT code", "energy_above_hull_meV_per_atom": 7, "magnetic_order": "ferromagnetic", "kind_of_order_is_decided_in_this_method": false}, "notes_on_the_results": {"notes": ["Within 1.5 eV of the Fermi level the density of states, per eV and atom and averaged over about 0.1 eV, is highest (2.13) at +1.15 eV. Within 1.5 eV of the Fermi level it is lowest (0.42) at the lower end of that range.", "The remaining notes are on the crystal's structure and ground state.", "The crystal lies 7 meV per atom above another structure of this formula, one built by analogy with a form of Ti₂Ni₂In, in space group P4_2/mnm.", "The magnetic order is undecided, since the lowest states are too close to rank with confidence. DFT often gives a metal weak moments that the real one lacks, so this one's may not be real."]}, "run_times": {"this_property": ["Our DFT code, r²SCAN single point with density of states, 3 runs (10 atoms, 1,701-point k-mesh for the density of states, spin-polarised): from 45 s (275 k-points) to 78 s (1,088 k-points) on 16 vCPUs (AMD EPYC), summing to 2.8 min."]}}